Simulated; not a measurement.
{"formula": "LaYMgZn", "space_group": "F-43m", "property": "Bader charges", "method": {"name": "r²SCAN, with Bader's analysis of the density", "program": "our DFT code", "known_error": "In our tests on over 100 crystals, our DFT code's and VASP's mean charges of an element differed by 0.01 e in the median, and by about 0.3 e at most, in perchlorates, where our DFT code's match a calculation with all the electrons."}, "notes": ["A Bader charge is not an oxidation state: in a salt it's usually smaller, and in an alloy it also counts how the atoms share the space.", "Our own script averages the atoms' charges, and gives any maximum of the density on a bond between two like atoms of a non-metal or metalloid to those atoms.", "Electrons between the atoms, as in an electride, count as an atom's unless the density has a maximum there."], "values": {"mean_charges_e": {"La": 0.83, "Y": 1.21, "Mg": -0.46, "Zn": -1.58}, "mean_basin_volumes_Å3": {"La": 28.4, "Y": 21.6, "Mg": 25.2, "Zn": 32.2}}, "structure": {"cell": {"a": 7.545}, "sites": [["La", "4a", 0, 0, 0], ["Y", "4b", 0.5, 0.5, 0.5], ["Mg", "4c", 0.25, 0.25, 0.25], ["Zn", "4d", 0.75, 0.75, 0.75]], "relaxed_in": "r²SCAN", "starting_structure": "a calculated one from the Alexandria database"}, "ground_state": {"method": "r²SCAN", "program": "our DFT code", "energy_above_hull_meV_per_atom": 73, "magnetic_order": "none"}, "run_times": {"this_property": ["Our DFT code, r²SCAN single point with Bader charges (4 atoms, 2,000 k-points): 16 s on 4 vCPUs (Intel Xeon)."]}}